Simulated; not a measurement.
{"formula": "Zr6Ti4Al3Sb3", "space_group": "P-62m", "property": "magnetic ground state among collinear orders", "method": {"name": "r²SCAN", "program": "dft", "known_error": "On metals with no moment on V to Ni or in an f shell in our tests, it told rightly whether a magnet has a net moment or is an antiferromagnet in 4 of 7, gave moments to 7 of 18 that have no magnetic order, and made weak magnets' moments several times too large. Its competing phases and elements may have used any of our builds. Put on one zero, their energies agreed within 0.13 meV per atom in nine of ten, but about one magnetic run in fifty ended in another state."}, "notes": ["The moments are spins alone, and a site's is that within a sphere whose radius is about 0.4 of its atom's shortest bond.", "A label such as Zr1 counts that element's sites, in the structure's order.", "The values with spin–orbit coupling rest on a further run, with no atom moved and the spins started along c. All the others leave it out."], "caution": "Some of these results are doubtful; see the notes after them.", "structure": {"cell": {"a": 8.17, "c": 5.502}, "sites": [["Zr", "3f", 0.2474, 0, 0], ["Zr", "3g", 0.7607, 0, 0.5], ["Ti", "4h", "1/3", "2/3", 0.238], ["Al", "3f", 0.6035, 0, 0], ["Sb", "3g", 0.4063, 0, 0.5]], "relaxed_in": "r²SCAN", "starting_structure": "a calculated one, made by putting other elements into a structure from the Materials Project or the Crystallography Open Database and relaxing it with the learned potential PET-OMat"}, "values": {"magnetic_order": "antiferromagnetic", "kind_of_order_is_decided_in_this_method": true, "net_moment_μB_per_formula_unit": 0.0, "site_moments_μB": {"Zr1": [0.04, -0.04], "Ti": [0.38, -0.38]}, "with_spin_orbit": {"sizes_of_spin_moments_μB": {"Ti": 0.38}}, "without_it_on_the_same_k_points": {"sizes_of_spin_moments_μB": {"Ti": 0.38}}, "list_of_orders": [{"order": "the ground state's order (spins opposed in all of the Ti–Ti pairs at 2.84 Å and none at 4.72 Å)", "energy_meV_per_magnetic_atom": -4.2}, {"order": "spins opposed in all of the Ti–Ti pairs at 2.84 Å and 1/3 at 4.72 Å", "energy_meV_per_magnetic_atom": -1.8}, {"order": "no moments", "energy_meV_per_magnetic_atom": 0}]}, "ground_state": {"method": "r²SCAN", "program": "dft", "energy_above_hull_meV_per_atom": 0}, "notes_on_the_results": {"notes": ["By their coarse meshes of k-points, the list's energies can be several meV off.", "Spins are parallel out to 2.62 Å, and opposed in all of the Ti–Ti pairs at 2.88 Å. The spins form (001) layers 2.6 to 2.9 Å apart, two up and two down. Only some starts reach its moments, and DFT often gives such a metal moments that the real one lacks, so this one's may not be real.", "This is the lowest state found from 20 collinear starts. The list's distances and energies, per Ti, are from rougher runs with fewer k-points, on the structure relaxed from parallel spins. With the two compared states relaxed and with the full k-points, this state lies 7.0 meV per Ti below the state without moments."]}}